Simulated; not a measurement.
{"formula": "Sr2InN2", "space_group": "Cmce", "property": "magnetic ground state among collinear orders", "method": {"name": "r²SCAN", "program": "dft", "known_error": "On metals with no moment on V to Ni or in an f shell in our tests, it told rightly whether a magnet has a net moment or is an antiferromagnet in 4 of 7, gave moments to 7 of 18 that have no magnetic order, and made weak magnets' moments several times too large. Its competing phases and elements may have used any of our builds. Put on one zero, their energies agreed within 0.13 meV per atom in nine of ten, but about one magnetic run in fifty ended in another state."}, "notes": ["The moments are spins alone, and a site's is that within a sphere whose radius is about 0.4 of its atom's shortest bond.", "A label such as N1 counts that element's sites, in the structure's order."], "caution": "Some of these results are doubtful; see the notes after them.", "values": {"magnetic_order": "ferromagnetic", "kind_of_order_is_decided_in_this_method": false, "net_moment_μB_per_formula_unit": 0.32, "magnetisation_T": 0.037, "site_moments_μB": {"N1": 0.1, "N2": 0.12}, "spin_polarisation_at_fermi_level_percent": -33}, "structure": {"cell": {"a": 5.355, "b": 11.945, "c": 12.751}, "sites": [["Sr", "8f", 0, 0.0377, 0.142], ["Sr", "8f", 0, 0.1405, 0.5502], ["In", "8f", 0, 0.2368, 0.3212], ["N", "8f", 0, 0.0631, 0.3601], ["N", "8f", 0, 0.1546, 0.9499]], "relaxed_in": "r²SCAN", "starting_structure": "a calculated one from the Materials Project"}, "ground_state": {"method": "r²SCAN", "program": "dft", "energy_above_hull_meV_per_atom": 88}, "notes_on_the_results": {"notes": ["The polarisation is averaged over about 0.1 eV, and is negative since it favours the minority spin.", "The magnetic order is undecided, since the lowest states are too close to rank with confidence. One of them has no moments, and the values are for another. DFT often gives a metal weak moments that the real one lacks, so this one's may not be real.", "This is the lowest state found from seven collinear starts. With the full k-points, and relaxed only where that promised a gain, the best other state, which has no moments, lies 0.5 meV per N higher."]}}